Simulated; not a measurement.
{"formula": "ThOSe", "space_group": "P4/nmm", "property": "point defect", "of": {"defect": "O vacancy"}, "method": {"name": "DD-RSH-CAM supercell at one k-point, with the atoms held where r²SCAN left them after a search in PBEsol, and corrected for its size", "program": "VASP 6.6.1, with our DFT code for the band gap and the permittivities, and pydefect 0.10.1 for the correction", "known_error": "Seven anion vacancies' levels were 0.2 eV from measured ones on average."}, "notes": ["Charges from +2 to 0 were calculated, in a supercell of 48 atoms whose images lie 10.7 Å apart. There, at one mean-value k-point, away from Γ, VASP relaxed five defect structures with PBEsol, and then, with r²SCAN, the best at each charge that the defect held. A relaxation stops, often at its first step in the second functional, once it is predicted to gain under 4 meV more in the first or 8 meV in the second, and that gain is counted. One that runs out of steps may have up to 50 meV left. The size correction (after Kumagai and Oba) uses a static permittivity of 22 to 26 by axis.", "The remaining notes are on the crystal's structure and ground state.", "The gap in r²SCAN is typically 20 to 30% too narrow, by our tests.", "With spin–orbit coupling a gap in r²SCAN is usually too narrow, so it needn't be nearer the real one than the gap without."], "caution": "Some of these results are doubtful; see the notes after them.", "values": {"host_band_gap_eV": 1.77, "stable_charges": [2, 1, 0], "further_charges_may_be_stable": true, "transition_levels": [{"charges": "+2/+1", "above_valence_band_eV": 0.9, "below_conduction_band_eV": 0.88}, {"charges": "+1/0", "above_valence_band_eV": 1.5, "below_conduction_band_eV": 0.28}]}, "structure": {"origin_choice": 2, "cell": {"a": 4.038, "c": 7.071}, "sites": [["Th", "2c", 0.25, 0.25, 0.1876], ["O", "2a", 0.75, 0.25, 0], ["Se", "2c", 0.25, 0.25, 0.6384]], "relaxed_in": "r²SCAN", "starting_structure": "a measured one from the Crystallography Open Database"}, "ground_state": {"method": "r²SCAN", "program": "our DFT code", "energy_above_hull_meV_per_atom": 0, "magnetic_order": "none"}, "notes_on_the_results": {"notes": ["VASP then ran DD-RSH-CAM on three of the defect's structures and on the perfect cell, with the atoms held. Those are the states that were stable in r²SCAN or might become so, and the hybrid hasn't tested any other charge. The valence-band top is the perfect cell's highest level, moved by r²SCAN's step from its k-point to the true top, and the gap of 1.8 eV is DD-RSH-CAM's by our DFT code. These values leave out spin–orbit coupling, which narrows the ground state's gap by 0.20 eV. DD-RSH-CAM's share of exact exchange falls from 100% at short range to 13% at long range, which is the inverse of the crystal's electronic permittivity, and is half way between at 0.3 Å. Where a band edge is made of f levels, DD-RSH-CAM's gap can be far too wide. In our tests of CeO₂ and ThO₂, whose f shells are empty, it is 5.0 and 7.3 eV, where HSE06 gives 3.6 and 6.1.", "As the Fermi level rises through the gap, the defect's charge goes from +2 to +1, then 0. (+2/+1) lies 0.90 eV above the valence-band top and 0.88 eV below the conduction-band bottom. (+1/0) lies 1.50 eV above the valence-band top and 0.28 eV below the conduction-band bottom. No negative state was found to be stable in the gap.", "Counting from the valence-band top, the study from r²SCAN's energies, in HSE06's gap of 1.6 eV, has (+2/+1) at 0.80 eV; (+1/0) at 1.47 eV. That puts (+2/+1) 0.81 eV and (+1/0) 0.13 eV below HSE06's conduction-band bottom.", "At a charge of +2, its 4 nearest Th (at first 2.42 Å away) move about 0.2 Å outwards, and its 4 nearest O (at first 2.86 Å away) move by under 0.05 Å on average. At a charge of +1, with one unpaired electron and 79% of the atoms' spin on four Th, its 4 nearest Th (at first 2.42 Å away) move about 0.1 Å outwards, and its 4 nearest O (at first 2.86 Å away) move by under 0.05 Å on average. At a charge of 0, its 4 nearest Th (at first 2.42 Å away) move about 0.05 Å outwards, and its 4 nearest O (at first 2.86 Å away) move by under 0.05 Å on average.", "Much of the conduction-band bottom lies on Th, whose 5f levels r²SCAN misplaces, so the defect's levels are less sure than usual. No run was made at a negative charge, since the search stops where PBEsol shows no level of the defect's own for more electrons, so such a state isn't ruled out."]}, "run_times": {"this_property": ["Our DFT code, r²SCAN DFPT permittivity and Born charges with their ground state (6 atoms, 192 k-points, further k-points of its own for the field's response): 30 s on 4 vCPUs (AMD EPYC).", "Our DFT code, RPA@r²SCAN dielectric matrix at one q-point with its ground state (6 atoms, 4 k-points, 1,035 empty bands, 150 eV screening cutoff): 7 s on 16 vCPUs (AMD EPYC).", "Our DFT code, DD-RSH-CAM single point (6 atoms, 128 k-points): 18 s on 16 vCPUs (AMD EPYC).", "Our DFT code, r²SCAN single point (6 atoms, 72 k-points): 6 s on 4 vCPUs (AMD EPYC).", "Our DFT code, HSE06 single point (6 atoms, 128 k-points): 35 s on 16 vCPUs (AMD EPYC).", "Our DFT code, r²SCAN single point with band energies (6 atoms, 144 k-points, bands at 4 k-points): 7 s on 4 vCPUs (AMD EPYC).", "Our DFT code, r²SCAN DFPT Γ-point phonons, permittivity and Born charges with their ground state (6 atoms, 192 k-points, further k-points of its own for the field's response): 34 s on 16 vCPUs (AMD EPYC).", "pydefect, finite-size charge corrections, 7 runs: 2 to 4 s each on 4 vCPUs, summing to 18 s.", "Its runs, timed or not, include those on the perfect crystal, and the semilocal search for the defect's structures."]}}